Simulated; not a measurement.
{"formula": "TlPt2S3", "space_group": "R-3m", "property": "spin–orbit splittings at the band edges", "method": {"name": "r²SCAN with spin–orbit coupling", "program": "dft", "known_error": "In our tests on 11 semiconductors with no atom heavier than tellurium, r²SCAN's split-off energies were typically 5% under the measured ones (in Carrier and Wei, arXiv:cond-mat/0403409), while its gaps are usually too narrow, and its spin splittings have had only one test against measurement (Sakano et al., arXiv:1205.3005)."}, "notes": ["The bands, and so the gap, were made self-consistent with spin–orbit coupling, with no atom moved.", "The crystal has an inversion, which with time reversal keeps every level twofold, so no band's spins are split.", "Coordinates of k are in the reciprocal axes of the conventional cell.", "The remaining notes are on the crystal's structure and ground state.", "The gap in r²SCAN+rVV10 is typically 20 to 30% too narrow, by our tests.", "With spin–orbit coupling a gap in r²SCAN+rVV10 is usually too narrow, so it needn't be nearer the real one than the gap without."], "structure": {"cell": {"a": 7.066, "c": 18.163}, "sites": [["Tl", "6c", 0, 0, 0.2083], ["Pt", "3a", 0, 0, 0], ["Pt", "9e", 0.5, 0, 0], ["S", "18h", 0.1635, 0.8365, 0.601]], "relaxed_in": "r²SCAN+rVV10", "starting_structure": "a calculated one from the Alexandria database"}, "values": {"r²SCAN_gap_without_the_coupling_eV": 1.27, "r²SCAN_gap_with_the_coupling_eV": 0.98, "valence_top_at": "zone-boundary point k = (0, 0, 1.5)", "conduction_bottom_at": "zone-boundary point k = (0, 0, 1.5)", "valence_spin_splitting_meV": 0, "valence_spin_splitting_coefficient_α_eV_Å": 0, "conduction_spin_splitting_meV": 0, "conduction_spin_splitting_coefficient_α_eV_Å": 0}, "ground_state": {"method": "r²SCAN+rVV10", "program": "dft", "energy_above_hull_meV_per_atom": 6, "magnetic_order": "none"}, "notes_on_the_results": {"notes": ["Without the coupling, the valence edge at the zone-boundary point k = (0, 0, 1.5) has three levels within 773 meV. With it, the second pair of levels there lies 569 meV lower than the first, and the third 1.12 eV lower. The closest fit to one threefold level has a split-off energy of 654 meV. That doesn't count as a value, since levels so far apart may be unrelated, and fit by chance.", "Without the coupling, the conduction edge isn't a threefold level that lies clear of the other bands, so it gets no split-off energy.", "The remaining notes are on the crystal's structure and ground state.", "The crystal lies 6 meV per atom above another structure of this formula, one from the Materials Project in space group P-3m1."]}, "run_times": {"this_property": ["r²SCAN single point, 2 runs (12 atoms): 10 s (50 k-points) and 15 s (162 k-points) on 4 vCPUs (Intel Xeon).", "r²SCAN single point with band energies, 3 runs (12 atoms, 50 k-points): from 10 s (bands at 11 k-points) to 19 s (bands at 32 k-points) on 4 vCPUs (Intel Xeon), summing to 47 s.", "r²SCAN+SOC single point with band energies (12 atoms, 50 k-points, with a search for the band edges over many further k-points): 29 s on 16 vCPUs (Intel Xeon).", "Together these used 13 vCPU-minutes."]}}